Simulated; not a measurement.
{"formula": "K3Nd2SmSe6", "space_group": "C2/m", "property": "relaxed structure and formation energy", "method": {"name": "r²SCAN+rVV10", "program": "our DFT code"}, "notes": ["A learned potential took the relaxation's first steps, and DFT finished it. No distortion of lower symmetry was looked for, except any that an order of spins or orbitals brings, so the crystal may be unstable against one.", "The hull is built from a list of measured and predicted phases of these elements, in the same method. Most of those were relaxed by a learned potential and then loosely by DFT, which in a few left the potential's cell as it was.", "A label such as K1 counts that element's sites, in the structure's order.", "The formation energy is relative to bcc K, double hcp Nd, rhombohedral Sm and trigonal Se.", "Our list of phases has no other structure of this formula, so none was compared.", "Nd and Sm are calculated as trivalent, with their 4f electrons held in the core, so those moments and levels are left out. Their PAW files are pslibrary's, regenerated with an added f projector that was set by agreement with VASP.", "Holding 4f in the core leaves false steps in formation energy from one lanthanide to the next. The energy above the hull mostly cancels these steps. A frozen 4f shell overstates the lanthanides' contraction. In our r²SCAN tests against measured cells, insulators' volumes were typically 2% too large with Pr or Nd and 1 to 2% too small with Dy to Tm, against 0.5% too large with Y, La or Lu. Sm's empty 4f level may really lie below the conduction band, and narrow the gap.", "The gap in r²SCAN+rVV10 is usually too narrow, unless a real 4f level lies inside it."], "structure": {"cell": {"a": 7.436, "b": 12.878, "c": 7.963, "beta": 108.14}, "sites": [["K", "2a", 0, 0, 0], ["K", "4g", 0, 0.3327, 0], ["Nd", "4h", 0, 0.1666, 0.5], ["Sm", "2d", 0, 0.5, 0.5], ["Se", "4i", 0.2412, 0, 0.7137], ["Se", "8j", 0.2363, 0.3349, 0.7135]], "relaxed_in": "r²SCAN+rVV10", "before_relaxation": {"source": "a calculated one from the Alexandria database", "space_group": "C2/m", "cell": {"a": 7.505, "b": 12.999, "c": 8.103, "beta": 107.99}, "sites": [["K", "2a", 0, 0, 0], ["K", "4g", 0, 0.3328, 0], ["Nd", "4h", 0, 0.1666, 0.5], ["Sm", "2d", 0, 0.5, 0.5], ["Se", "4i", 0.2397, 0, 0.7104], ["Se", "8j", 0.2354, 0.3348, 0.7103]]}}, "values": {"formation_energy_eV_per_atom": -2.04, "energy_above_hull_meV_per_atom": 0, "band_gap_eV": 2.16, "gap_is_direct": false, "least_direct_gap_eV": 2.57, "density_g_per_cm3": 4.72, "volume_Å3_per_atom": 30.19, "magnetic_order_without_4f_moments": "none", "dimensions_of_bonding": 3, "is_polar": false, "nearest_neighbours_Å": {"Sm–Se": 2.94, "Nd–Se": 2.97, "K–Se": 3.28}, "neighbours": {"K1": "6 Se (4 at 3.28 and 2 at 3.31 Å) [KSe₆ octahedron, angles 81 to 99°]", "K2": "6 Se (2 at 3.28, 2 at 3.29 and 2 at 3.31 Å) [KSe₆ octahedron, angles 81 to 99°]", "Nd": "6 Se at 2.97 Å [NdSe₆ octahedron, angles 86 to 93°]", "Sm": "6 Se at 2.94 Å [SmSe₆ octahedron]", "Se1": "1 Sm at 2.94 Å, 2 Nd at 2.97 Å and 3 K (2 at 3.29 and 1 at 3.31 Å)", "Se2": "1 Sm at 2.94 Å, 2 Nd at 2.97 Å and 3 K (2 at 3.28 and 1 at 3.31 Å)"}, "lowest_mixture_of_other_formulas": [{"formula": "KNdSe2", "space_group": "R-3m", "share_of_atoms": 0.667, "formation_energy_eV_per_atom": -2.036, "structure_is_by_analogy": true}, {"formula": "KSmSe2", "space_group": "R-3m", "share_of_atoms": 0.333, "formation_energy_eV_per_atom": -2.05, "structure_is_from": "the Materials Project"}], "energy_above_that_mixture_meV_per_atom": 0}, "notes_on_the_results": {"notes": ["Through its 6 Se, Nd shares edges with 3 Nd and 3 Sm. Through its 6 Se, Sm shares edges with 6 Nd. That count leaves out K.", "No moments survive from a start with parallel spins.", "The band gap is indirect, from Γ to the zone-boundary point k = (0, 1, 0). The least direct gap lies at a point near k = (0, 0.84, 0). Here k is in the reciprocal axes of the conventional cell."], "on_the_method": {"known_error": "On compounds with a large volume per atom in our tests, it missed measured formation enthalpies by 0.06 eV per atom and volumes by 1.7% on average. Its competing phases and elements may have used any of our builds. Put on one zero, their energies agreed within 0.13 meV per atom in nine of ten, but about one magnetic run in fifty ended in another state."}}, "run_times": {"relaxation_and_ground_state": ["The learned potential PET-OMat, first guess at the structure, which DFT may not use (12 atoms): 12 s on 4 vCPUs (AMD EPYC).", "Our DFT code, r²SCAN+rVV10 single point (12 atoms, 3×3×3 k-mesh, spin-polarised): 25 s on 4 vCPUs (Intel Xeon).", "Our DFT code, r²SCAN+rVV10 single point (12 atoms, 5×5×5 k-mesh): 21 s on 16 vCPUs (Intel Xeon).", "Our DFT code, r²SCAN+rVV10 relaxation (12 atoms, 3×3×3 k-mesh, 5 steps): 19 s on 16 vCPUs (Intel Xeon).", "Our DFT code, r²SCAN+rVV10 single point with band energies, 3 runs (12 atoms, 3×3×3 k-mesh): from 6 s (bands at 47 k-points) to 15 s (bands at 69 k-points) on 16 vCPUs, summing to 31 s.", "Together these used 21 vCPU-minutes."]}}